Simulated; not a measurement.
{"material": "amorphous SiO₂/largely crystalline HfO₂ with an oxide layer of 50% Al and 50% Ga", "family": "dipole layers between amorphous silica and largely crystalline hafnia", "design": {"dopant": "Ga", "codopant": "Al", "share": 50}, "added_cations_1e14_per_cm2": {"Al": 3.63, "Ga": 3.63}, "method": "Learned potentials made this structure. NEP89 quenched the two films, and PET-MAD relaxed them, and then, with every mass set to 25 u, melted the middle of the stack at 5000 K, held it at 3200 K for 4.5 ps, cooled it to 1400 K in 9 ps and then to 100 K, and relaxed it. r²SCAN at 500 eV (PAW, Γ point, dipole correction) then relaxed it for up to 12 steps, towards 0.12 eV/Å. Atoms tagged 0 stayed where the potentials put them, and those tagged 2 moved as one body. The undoped stacks' and crystalline oxides' values were calculated beforehand in the DFT code, with the same PAW files. A threshold shift is the vacuum step of a blank, which is the same stack with a layer of HfO₂, less this stack's.", "check_against_measurements": "This method missed its check: for six elements, differences between mean shifts were 0.32 V off, where 0.25 was allowed and predicting no change gives 0.44. That supports a large change's direction, and not its size. The other quantities are unchecked. Measured with Al alone, in other stacks: +40 mV for each 10¹⁴/cm² (Suarez-Segovia et al., IEEE Electron Device Letters), and +0.12 V for 0.56 nm of its oxide (Zheng et al., IEEE Transactions on Electron Devices, 2022). No measured shift was compared for Ga.", "limits": "There is no silicon channel, gate metal or fixed charge, and the layer was put at the interface by hand. The potentials have no explicit long-range electrostatics. PET-MAD's energies favour large dipoles more than r²SCAN's do, so it probably exaggerates differences between layers. The slab's free faces can set its gap. The melt's height is fixed by an assumed volume for each oxide, which the added thickness mostly repeats.", "note": "This is one small glass. Its step scatters from glass to glass by 0.6 to 1.2 V, depending on the layer, so only the mean of many is a prediction. A state's shares are as the DFT code divides it among the atoms, and another division would give other shares.", "zero_of_the_shifts": "The blank only adds HfO₂ to HfO₂, which should shift nothing, yet its vacuum step lies 0.26 ± 0.05 V from that of the stack with no layer, for an unknown cause. So the zero of these shifts is unsure by about that much, and those from the blank were mostly more negative than the measured ones.", "threshold_shift_of_all_cells_V": {"mean": 0.173, "standard_error": 0.076, "cells": 128, "mean_from_the_stack_with_no_layer": 0.437}, "r2SCAN": {"vacuum_step_hafnia_less_silica_eV": -1.849, "slab_gap_eV": 3.976, "highest_filled_state_shares": {"Si": 0.03, "O": 0.96, "Hf": 0.0, "Ga": 0.0, "Al": 0.0}, "lowest_empty_state_shares": {"Si": 0.0, "O": 0.38, "Hf": 0.62, "Ga": 0.0, "Al": 0.0}, "threshold_shift_V": 1.228, "largest_force_left_eV_per_angstrom": 0.459, "dopants": {"Al": {"effective_coordination_number": 4.41, "oxygen_bond_angstrom": 1.803, "share_of_its_oxygens_on_Si": 0.65, "share_of_its_oxygens_on_Hf": 0.29}, "Ga": {"effective_coordination_number": 3.93, "oxygen_bond_angstrom": 1.859, "share_of_its_oxygens_on_Si": 0.71, "share_of_its_oxygens_on_Hf": 0.21}}, "Si_O_Si_bridges": 39, "oxygens_on_one_Si": 18, "O_O_bonds": 0}, "structure_from_the_learned_potentials": {"cell_angstrom": [10.5, 10.5, 29.0], "elements": "Si O O Si Si O O O O Si O O O Si O Si O Si O O O O Si O Si Si Si Si O O Si O O O Si Si Si Si O O O O Si O O O Si O O O O O O O O Si O O O O O O O O O Si O Si O Si O Si O O O Hf O O Hf O Hf Hf Hf O O Hf Hf O Hf O O O Hf O Hf O O O O O Hf Hf O O Hf O Hf O O O O O O Hf Hf O O Hf O O O O O Hf O Hf O O O Hf O Hf O O O Hf Hf O O Hf O O O O Ga O Ga Ga O Ga O O Al O O O Al Al O O Al O O O", "tags": "01111010111010101101110001110011001101001000010100111111110111100010000121221121212121122221121111212221221111211112212212112222221221121211212111111111111111111111", "positions_angstrom": [[6.169, 8.598, 8.655], [9.649, 1.27, 12.587], [9.73, 3.155, 9.864], [8.526, 0.625, 11.62], [7.788, 6.181, 11.98], [3.147, 6.063, 6.896], [1.734, 5.407, 13.907], [7.966, 6.501, 6.152], [5.49, 8.429, 10.134], [8.86, 9.859, 15.603], [3.465, 2.52, 17.405], [3.481, 0.656, 8.316], [5.454, 6.27, 15.861], [1.668, 5.991, 7.586], [2.248, 2.001, 12.44], [1.436, 3.488, 6.287], [2.166, 0.665, 15.014], [1.983, 2.009, 14.084], [7.749, 8.847, 8.846], [10.155, 5.509, 15.583], [5.023, 0.64, 10.362], [1.601, 7.245, 11.644], [9.06, 3.06, 6.632], [9.16, 4.525, 7.277], [2.323, 1.757, 8.503], [9.615, 4.291, 10.999], [3.066, 5.393, 13.026], [0.806, 6.909, 10.289], [2.502, 4.258, 5.274], [5.231, 5.897, 5.496], [8.77, 7.83, 9.592], [7.849, 7.222, 10.745], [0.892, 1.212, 9.025], [1.892, 6.64, 9.066], [4.827, 9.609, 11.011], [9.745, 2.628, 13.459], [6.396, 6.218, 6.64], [2.665, 8.212, 12.349], [6.425, 4.864, 7.577], [9.197, 1.808, 7.666], [6.417, 6.26, 12.758], [5.918, 7.503, 7.495], [6.14, 3.351, 7.0], [2.119, 2.193, 6.951], [5.834, 2.175, 8.07], [2.778, 2.728, 9.761], [3.899, 4.96, 5.923], [3.32, 9.13, 11.191], [10.445, 3.09, 5.692], [4.702, 3.563, 6.251], [4.433, 4.954, 13.821], [0.495, 2.482, 14.447], [0.025, 5.529, 10.516], [10.162, 3.793, 12.42], [3.692, 6.986, 12.942], [3.056, 2.977, 11.362], [2.747, 4.562, 11.694], [9.112, 0.603, 10.085], [7.493, 2.953, 6.117], [0.67, 7.617, 14.86], [8.097, 9.676, 12.257], [10.279, 8.185, 10.115], [10.14, 10.052, 14.72], [9.209, 6.753, 8.484], [0.376, 6.528, 6.665], [5.028, 0.92, 8.734], [7.276, 1.626, 11.632], [9.854, 1.72, 9.148], [5.696, 10.062, 8.234], [9.309, 6.097, 7.035], [1.32, 4.409, 7.646], [1.194, 6.087, 15.257], [7.419, 10.111, 21.909], [5.998, 8.225, 14.54], [2.165, 2.376, 23.674], [5.67, 3.747, 22.199], [7.518, 0.18, 15.022], [1.685, 9.336, 16.68], [3.921, 6.33, 23.302], [2.256, 9.131, 13.526], [2.169, 3.746, 22.201], [5.346, 9.988, 18.452], [9.168, 8.997, 22.202], [5.838, 8.844, 20.138], [5.672, 5.185, 23.725], [7.349, 7.621, 19.466], [0.146, 7.026, 19.787], [7.418, 7.585, 21.717], [0.421, 6.332, 23.302], [0.416, 7.584, 21.717], [9.169, 7.627, 23.675], [6.717, 8.508, 17.702], [10.209, 10.133, 18.739], [5.671, 10.435, 23.724], [9.319, 5.218, 17.572], [8.473, 2.976, 14.388], [5.716, 3.284, 20.075], [9.188, 3.598, 20.176], [2.166, 7.625, 23.677], [1.123, 1.037, 18.392], [2.168, 8.996, 22.203], [7.421, 6.332, 23.301], [3.914, 7.584, 21.718], [6.084, 6.129, 19.268], [0.419, 1.083, 23.299], [0.419, 10.11, 21.911], [0.356, 2.651, 19.462], [4.224, 4.759, 18.486], [2.171, 3.396, 20.087], [7.646, 3.852, 18.015], [0.415, 2.334, 21.715], [5.632, 1.903, 13.873], [0.12, 6.916, 17.764], [7.538, 2.456, 19.539], [5.993, 4.918, 17.377], [9.169, 10.435, 23.725], [3.912, 2.334, 21.716], [3.895, 2.694, 19.316], [0.421, 4.861, 21.912], [2.17, 10.434, 23.726], [9.166, 8.717, 19.986], [5.666, 2.377, 23.67], [2.043, 6.313, 19.578], [4.067, 6.356, 19.719], [2.172, 5.184, 23.726], [3.92, 1.083, 23.3], [9.166, 2.377, 23.671], [3.919, 4.86, 21.911], [5.667, 7.626, 23.673], [9.169, 3.748, 22.199], [4.444, 10.2, 16.718], [7.42, 1.083, 23.298], [3.918, 10.11, 21.912], [8.878, 6.144, 19.42], [5.993, 3.351, 15.963], [5.668, 8.998, 22.2], [2.818, 0.724, 17.063], [7.415, 2.336, 21.714], [6.596, 0.984, 18.609], [2.095, 7.675, 17.688], [9.17, 5.185, 23.725], [9.014, 6.55, 12.966], [7.42, 4.862, 21.909], [1.181, 8.783, 19.334], [6.808, 9.509, 13.534], [7.644, 6.172, 16.872], [9.429, 7.023, 14.589], [7.082, 2.064, 14.995], [2.959, 3.064, 14.761], [4.689, 3.309, 14.643], [4.607, 2.828, 11.655], [3.781, 0.637, 19.115], [5.305, 6.585, 14.043], [8.083, 4.748, 11.252], [0.116, 3.802, 17.92], [5.393, 10.138, 12.46], [6.733, 7.6, 16.16], [5.644, 1.541, 12.102], [2.341, 6.212, 16.348], [9.3, 1.166, 19.581], [1.282, 9.485, 14.903], [9.099, 10.133, 17.152], [3.927, 7.859, 18.475], [8.357, 8.267, 15.439]]}, "structure_after_r2SCAN": {"cell_angstrom": [10.5, 10.5, 29.0], "elements": "Si O O Si Si O O O O Si O O O Si O Si O Si O O O O Si O Si Si Si Si O O Si O O O Si Si Si Si O O O O Si O O O Si O O O O O O O O Si O O O O O O O O O Si O Si O Si O Si O O O Hf O O Hf O Hf Hf Hf O O Hf Hf O Hf O O O Hf O Hf O O O O O Hf Hf O O Hf O Hf O O O O O O Hf Hf O O Hf O O O O O Hf O Hf O O O Hf O Hf O O O Hf Hf O O Hf O O O O Ga O Ga Ga O Ga O O Al O O O Al Al O O Al O O O", "tags": "01111010111010101101110001110011001101001000010100111111110111100010000121221121212121122221121111212221221111211112212212112222221221121211212111111111111111111111", "positions_angstrom": [[6.169, 8.598, 8.655], [9.798, 1.285, 12.445], [9.818, 3.174, 9.82], [8.573, 0.64, 11.618], [7.953, 6.134, 11.961], [3.147, 6.063, 6.896], [1.947, 5.548, 13.849], [7.966, 6.501, 6.152], [5.548, 8.445, 10.161], [9.118, 9.936, 15.384], [4.189, 2.45, 16.928], [3.481, 0.656, 8.316], [6.002, 6.278, 15.856], [1.668, 5.991, 7.586], [2.397, 2.002, 12.37], [1.436, 3.488, 6.287], [2.473, 0.713, 14.87], [2.145, 2.071, 14.002], [7.749, 8.847, 8.846], [10.496, 5.606, 15.506], [5.081, 0.655, 10.353], [1.679, 7.343, 11.647], [9.06, 3.06, 6.632], [9.16, 4.525, 7.277], [2.323, 1.757, 8.503], [9.768, 4.296, 10.965], [3.334, 5.351, 13.082], [0.861, 6.967, 10.311], [2.502, 4.258, 5.274], [5.231, 5.897, 5.496], [8.781, 7.833, 9.586], [7.88, 7.178, 10.734], [0.892, 1.212, 9.025], [1.892, 6.64, 9.066], [4.905, 9.655, 11.02], [9.933, 2.62, 13.342], [6.396, 6.218, 6.64], [2.873, 8.156, 12.336], [6.425, 4.864, 7.577], [9.197, 1.808, 7.666], [6.663, 6.165, 12.854], [5.918, 7.503, 7.495], [6.14, 3.351, 7.0], [2.119, 2.193, 6.951], [5.834, 2.175, 8.07], [2.828, 2.752, 9.734], [3.899, 4.96, 5.923], [3.396, 9.17, 11.189], [10.445, 3.09, 5.692], [4.702, 3.563, 6.251], [4.613, 4.979, 14.04], [0.621, 2.383, 14.385], [0.117, 5.567, 10.506], [10.42, 3.785, 12.342], [3.945, 6.923, 12.809], [3.202, 3.003, 11.315], [2.959, 4.568, 11.732], [9.02, 0.652, 10.046], [7.493, 2.953, 6.117], [0.877, 7.746, 14.769], [8.195, 9.661, 12.196], [10.29, 8.204, 10.112], [10.393, 10.128, 14.483], [9.209, 6.753, 8.484], [0.376, 6.528, 6.665], [5.028, 0.92, 8.734], [7.334, 1.617, 11.879], [9.854, 1.72, 9.148], [5.696, 10.062, 8.234], [9.309, 6.097, 7.035], [1.32, 4.409, 7.646], [1.512, 6.281, 15.199], [8.047, 10.115, 21.664], [6.165, 8.255, 14.506], [2.793, 2.38, 23.43], [6.297, 3.751, 21.955], [7.747, 0.252, 14.88], [1.759, 9.493, 16.602], [4.549, 6.335, 23.058], [2.672, 9.018, 13.625], [2.796, 3.75, 21.957], [5.71, 9.938, 18.351], [9.796, 9.001, 21.957], [6.5, 8.937, 19.916], [6.299, 5.189, 23.481], [7.935, 7.626, 19.125], [0.737, 7.089, 19.53], [8.045, 7.589, 21.473], [1.049, 6.336, 23.058], [1.044, 7.588, 21.473], [9.796, 7.631, 23.431], [7.105, 8.685, 17.481], [10.763, 10.115, 18.352], [6.298, 10.44, 23.48], [9.868, 5.251, 17.462], [8.659, 3.049, 14.223], [6.327, 3.365, 19.821], [9.758, 3.59, 19.941], [2.794, 7.63, 23.433], [1.601, 1.156, 18.101], [2.796, 9.0, 21.959], [8.048, 6.336, 23.057], [4.541, 7.588, 21.474], [6.593, 6.166, 19.223], [1.047, 1.087, 23.055], [1.046, 10.114, 21.667], [0.94, 2.695, 19.26], [4.764, 4.727, 18.241], [2.832, 3.371, 19.826], [8.29, 3.873, 17.79], [1.043, 2.338, 21.471], [5.608, 1.941, 14.051], [0.702, 7.08, 17.566], [8.118, 2.403, 19.288], [6.601, 4.988, 17.337], [9.796, 10.439, 23.481], [4.54, 2.338, 21.472], [4.558, 2.713, 19.004], [1.048, 4.865, 21.668], [2.797, 10.438, 23.481], [9.741, 8.752, 19.695], [6.294, 2.381, 23.426], [2.61, 6.364, 19.286], [4.575, 6.274, 19.6], [2.799, 5.188, 23.482], [4.547, 1.087, 23.056], [9.794, 2.381, 23.427], [4.547, 4.864, 21.667], [6.294, 7.63, 23.429], [9.797, 3.752, 21.955], [4.438, 9.71, 16.728], [8.047, 1.087, 23.054], [4.546, 10.114, 21.667], [9.491, 6.156, 19.293], [6.416, 3.506, 15.929], [6.296, 9.002, 21.956], [3.173, 0.713, 16.856], [8.042, 2.34, 21.47], [6.866, 1.088, 18.426], [2.762, 7.931, 17.531], [9.798, 5.19, 23.481], [9.263, 6.526, 12.831], [8.048, 4.867, 21.665], [1.806, 8.898, 19.169], [6.923, 9.546, 13.484], [8.141, 6.451, 17.054], [9.715, 7.068, 14.403], [7.252, 2.187, 14.828], [2.992, 3.224, 14.666], [4.724, 3.293, 15.142], [4.753, 2.83, 11.589], [4.159, 0.743, 18.852], [5.541, 6.562, 14.079], [8.23, 4.692, 11.263], [0.816, 4.024, 17.838], [5.46, 10.18, 12.485], [7.098, 7.697, 16.03], [5.678, 1.586, 12.27], [2.803, 6.513, 16.129], [9.845, 1.191, 19.239], [1.512, 9.554, 14.772], [9.43, 10.164, 16.932], [4.53, 7.899, 18.513], [8.623, 8.33, 15.206]]}, "run_times": ["melt and quench of 2 cells with the learned potential PET-MAD, 64 runs (164 atoms): 2,013 to 5,082 s each on 4 vCPUs (AMD EPYC, Intel Xeon).", "r²SCAN relaxation, 128 runs (164 atoms): 107 to 628 s each on 16 vCPUs (AMD EPYC, Intel Xeon).", "HSE06 single point, 4 runs (164 atoms): 346 to 918 s each on 16 vCPUs (AMD EPYC, Intel Xeon)."]}